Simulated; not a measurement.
{"formula": "KAsO3", "space_group": "P-1", "property": "electric field gradients and quadrupole couplings", "method": {"name": "r²SCAN", "program": "dft", "known_error": "In our tests on 74 crystals, 83 quadrupole couplings of various elements lay typically 10% from the measured ones, and within 25% four times in five, though small ones can be far off."}, "notes": ["The gradients are for atoms at rest. Vzz is the tensor's principal value of largest size. A coupling is the size of eQVzz/h, for the isotope's tabulated quadrupole moment Q (Stone, IAEA, INDC(NDS)-0833, 2021). A site's number counts its element's sites in the structure's order.", "The remaining notes are on the crystal's structure and ground state.", "The gap in r²SCAN is typically 20 to 30% too narrow, by our tests."], "caution": "Some of these results are doubtful; see the notes after them.", "structure": {"cell": {"a": 7.573, "b": 7.58, "c": 10.319, "alpha": 85.38, "beta": 68.82, "gamma": 73.02}, "sites": [["K", "2i", 0.0897, 0.3977, 0.1609], ["K", "2i", 0.2451, 0.2617, 0.4985], ["K", "2i", 0.2703, 0.949, 0.837], ["As", "2i", 0.1687, 0.8604, 0.2059], ["As", "2i", 0.2698, 0.7631, 0.4765], ["As", "2i", 0.4751, 0.4794, 0.7983], ["O", "2i", 0.0013, 0.7493, 0.2433], ["O", "2i", 0.1143, 0.6407, 0.5442], ["O", "2i", 0.1445, 0.0416, 0.1091], ["O", "2i", 0.1922, 0.9268, 0.3588], ["O", "2i", 0.2409, 0.5401, 0.8941], ["O", "2i", 0.3327, 0.8797, 0.5708], ["O", "2i", 0.4099, 0.7139, 0.122], ["O", "2i", 0.403, 0.3653, 0.2376], ["O", "2i", 0.4987, 0.6267, 0.3581]], "relaxed_in": "r²SCAN", "starting_structure": "a measured one from the Crystallography Open Database"}, "values": {"sites": {"K1": {"Vzz_1e21_V_per_m2": 1.74, "asymmetry": 0.63, "isotope": "39K", "quadrupole_coupling_size_MHz": 2.54, "highest_NQR_line_MHz": 1.35}, "K2": {"Vzz_1e21_V_per_m2": 2.3, "asymmetry": 0.57, "isotope": "39K", "quadrupole_coupling_size_MHz": 3.36, "highest_NQR_line_MHz": 1.77}, "K3": {"Vzz_1e21_V_per_m2": 3.07, "asymmetry": 0.6, "isotope": "39K", "quadrupole_coupling_size_MHz": 4.47, "highest_NQR_line_MHz": 2.37}, "As1": {"Vzz_1e21_V_per_m2": -17.2, "asymmetry": 0.76, "Vzz_axis": "at 30° to its shortest bond (to O)", "isotope": "75As", "quadrupole_coupling_size_MHz": 129, "highest_NQR_line_MHz": 70.7}, "As2": {"Vzz_1e21_V_per_m2": -19.7, "asymmetry": 0.63, "Vzz_axis": "at 28° to its shortest bond (to O)", "isotope": "75As", "quadrupole_coupling_size_MHz": 148, "highest_NQR_line_MHz": 78.8}, "As3": {"Vzz_1e21_V_per_m2": -18.3, "asymmetry": 0.7, "Vzz_axis": "at 28° to its shortest bond (to O)", "isotope": "75As", "quadrupole_coupling_size_MHz": 138, "highest_NQR_line_MHz": 74.3}, "O1": {"Vzz_1e21_V_per_m2": 14.2, "asymmetry": 0.04, "isotope": "17O", "quadrupole_coupling_size_MHz": 8.79, "highest_NQR_line_MHz": 2.64}, "O2": {"Vzz_1e21_V_per_m2": 14.6, "asymmetry": 0.05, "isotope": "17O", "quadrupole_coupling_size_MHz": 9.03, "highest_NQR_line_MHz": 2.71}, "O3": {"Vzz_1e21_V_per_m2": 14.1, "asymmetry": 0.13, "isotope": "17O", "quadrupole_coupling_size_MHz": 8.71, "highest_NQR_line_MHz": 2.6}, "O4": {"Vzz_1e21_V_per_m2": 13.3, "asymmetry": 0.81, "isotope": "17O", "quadrupole_coupling_size_MHz": 8.25, "highest_NQR_line_MHz": 2.25}, "O5": {"Vzz_1e21_V_per_m2": 14.2, "asymmetry": 0.11, "isotope": "17O", "quadrupole_coupling_size_MHz": 8.81, "highest_NQR_line_MHz": 2.64}, "O6": {"Vzz_1e21_V_per_m2": 14.3, "asymmetry": 0.14, "isotope": "17O", "quadrupole_coupling_size_MHz": 8.85, "highest_NQR_line_MHz": 2.64}, "O7": {"Vzz_1e21_V_per_m2": 13.4, "asymmetry": 0.79, "isotope": "17O", "quadrupole_coupling_size_MHz": 8.31, "highest_NQR_line_MHz": 2.28}, "O8": {"Vzz_1e21_V_per_m2": 14.2, "asymmetry": 0.05, "isotope": "17O", "quadrupole_coupling_size_MHz": 8.81, "highest_NQR_line_MHz": 2.64}, "O9": {"Vzz_1e21_V_per_m2": 13.5, "asymmetry": 0.77, "isotope": "17O", "quadrupole_coupling_size_MHz": 8.35, "highest_NQR_line_MHz": 2.3}}}, "ground_state": {"method": "r²SCAN", "program": "dft", "energy_above_hull_meV_per_atom": 0, "magnetic_order": "none"}, "notes_on_the_results": {"notes": ["By Löwdin's projections, As1's p orbital along the axis of Vzz holds 0.66 electrons, and the two across it 0.68 each on average; As2's p orbital along the axis of Vzz holds 0.66 electrons, and the two across it 0.68 each on average; As3's p orbital along the axis of Vzz holds 0.66 electrons, and the two across it 0.68 each on average. These counts move charge from anions to cations, so they compare only between sites with like neighbours, and to about 0.03 electron. In our tests an imbalance of under 0.2 electron followed the gradient poorly.", "Where the asymmetry is near 1, Vzz's sign and axis say little."]}, "run_times": {"this_property": ["r²SCAN single point with electric field gradients (30 atoms, 80 k-points): 24 s on 16 vCPUs (AMD EPYC).", "r²SCAN single point (30 atoms, 80 k-points): 42 s on 16 vCPUs (AMD EPYC).", "Together these used 18 vCPU-minutes."]}}